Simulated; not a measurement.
{"fragment": "CHC(C)OH", "formula": "C3H2O", "face": "Ir(100)", "about": "Part of a network of reactions for the thermal atomic layer deposition of Ir on itself. The slab was cut from the crystal at rev-vdW-DF2's lattice (a = 3.859 Å), and is 7.7 Å thick, with its lowest 60% of atoms held. In rev-vdW-DF2 its surface energy is 22% above that of the lowest face that was tried, (111). In rev-vdW-DF2's tests of this slab with Cl, CO and an adatom, a finer k-mesh than the energies' moved an energy of adsorption by up to 0.009 eV (0.5%), a wider cell (where the site was the same) by 0.02 eV (0.9%), and more held layers by 0.06 eV (3.3%), where the percentages are of those energies' mean size. This face is as it was cut. A real clean Ir(100) takes on a denser, nearly hexagonal top layer, which many adsorbates undo, and which wasn't calculated.", "method": "Plane-wave PAW DFT. rev-vdW-DF2 made the structures and vibrations, from starts that learned potentials proposed, and r²SCAN+rVV10, optB88-vdW and RPBE are single points on those structures. optB88-vdW is close kin to rev-vdW-DF2, so their agreement shows little, and RPBE has no dispersion, so it binds large fragments too weakly. A star marks what is adsorbed. Each fragment is alone in its cell on a clean face, where a film that grows is crowded and rough. Energies are electronic, with no zero-point energy unless they say so. The slab is Ir80, with its lowest 48 atoms held, in a cell of 1.19 nm² by 25 Å, with a dipole correction. Its k-mesh is 2×2 shifted for structures and 3×3 shifted for energies, which are extrapolated from a Gaussian smearing of 0.2 eV. Each energy had a search for lower electronic states. rev-vdW-DF2's also tested for a magnet, and the other methods have spin only where it found one. Free molecules and solids were relaxed in rev-vdW-DF2 too, in cells and meshes of their own, and each method has one cutoff for them and the slab. Atoms count as bonded within 1.22 times the sum of their covalent radii plus 0.1 Å, and hollows of different stacking aren't told apart. Wavenumbers are with the slab held still, so by the reduced mass the stretch of a bond to one of its atoms is too low, by up to about half where that atom is much the lighter.", "search": "The learned potential PET-MAD relaxed 112 starts, which were made by docking it at random sites. It then tried 64 changes to the lowest. Another learned potential relaxed 144 more starts. DFT relaxed 3 of the proposed structures.", "known_errors": ["Against 9 binding energies of H, O and small molecules on Ru, Rh and Ir, derived from measurements, the mean absolute error was 0.33 eV (29% of the mean size) in rev-vdW-DF2, 0.49 (43%) in r²SCAN+rVV10, 0.33 (29%) in optB88-vdW and 0.29 (25%) in RPBE. In rev-vdW-DF2, all of them were too strong. RPBE's error is mostly that of NH₃ and two alkanes, which it binds too weakly or not at all. In rev-vdW-DF2, 7 differences between them of over 0.2 eV (0.61 on average) were 25% off, and 100% had the right sign. So rev-vdW-DF2 missed our pass mark (0.2 eV and 25%, with differences under 50% off and 85% right in sign). Trends between faces are barely tested. No measured case had a halogen, a precursor or a large ligand, or was on Mo or a compound.", "A random 75 early fragments were searched again, about three times as hard and from another seed. In rev-vdW-DF2 that found a state over 0.1 eV lower (3% of a mean formation energy) in 6 of them, by at most 0.8 eV. The larger ones among them had had about 50 to 65 starts on PET-MAD, where later ones have 112."], "first_starts_that_became_something_else_on_PET-MAD": {"cyclo[C(OH)CCH]*": 4, "CHCCOH*": 3, "CC(C)OH* + H*": 3, "CHCC* + OH*": 2, "others": 1}, "formation_energy_eV": {"reaction": "3 CH4(g) + H2O(g) → CHC(C)OH* + 6 H2(g)", "rev-vdW-DF2": 2.98, "r²SCAN+rVV10": 3.25, "optB88-vdW": 3.04, "RPBE": 4.25, "range": "1.27 eV, 38% of their mean size (0.27 eV without RPBE)", "signs": "agree"}, "in_rev-vdW-DF2": {"bonded": "C to 2 Ir (×2)", "bonds_to_the_slab_Å": {"C1–Ir(s)": [1.93, 1.93], "C3–Ir(s)": [2.1, 2.13]}, "own_bonds_Å": {"C1–C2": 1.43, "C2–C3": 1.43, "C3–H4": 1.1, "C2–O5": 1.33, "O5–H6": 0.98}, "bader_charge_e": -0.37, "bader_charges_e": {"C1": -0.34, "C2": 0.61, "C3": -0.23, "H4": 0.07, "O5": -1.06, "H6": 0.58}, "work_function_eV": {"clean": 5.81, "with_it": 5.12}, "d_band_centre_of_the_bonded_atoms_when_clean_eV": -2.02, "largest_move_of_a_slab_atom_Å": 0.14, "wavenumbers_cm-1": "34 146 260 314 343 498 559 610 656 660 819 967 1099 1146 1358 1388 3023 3576", "structure_Å": "C1 0.00 0.00 1.36; C2 -0.11 1.12 2.26; C3 0.03 2.41 1.68; H4 0.01 3.25 2.38; O5 -0.34 0.97 3.56; H6 -0.45 0.02 3.77; Ir(s) -1.43 -0.39 0.11; Ir(s) 1.43 -0.38 0.12; Ir(s) -1.38 2.43 0.08; Ir(s) 1.38 2.43 0.08"}, "run_times": ["a search for a fragment's poses with the learned potential PET-MAD (86 atoms): 1,351 s on 16 vCPUs (Intel Xeon).", "relaxations with a learned potential, and not DFT (86 atoms): 29 s on one shared H100.", "rev-vdW-DF2 relaxation of a slab, 4 runs (80 to 86 atoms): 58 to 249 s each on 16 vCPUs (AMD EPYC, Intel Xeon).", "rev-vdW-DF2 single point on a slab, with a search for lower electronic states, 3 runs (80 to 86 atoms): 29 to 1,201 s each on 16 vCPUs (AMD EPYC, Intel Xeon).", "r²SCAN+rVV10 single point on a slab, with a search for lower electronic states, 2 runs (80 to 86 atoms): 193 to 292 s each on 16 vCPUs (AMD EPYC, Intel Xeon).", "optB88-vdW single point on a slab, with a search for lower electronic states, 2 runs (80 to 86 atoms): 49 to 130 s each on 16 vCPUs (AMD EPYC, Intel Xeon).", "RPBE single point on a slab, with a search for lower electronic states, 2 runs (80 to 86 atoms): 56 to 184 s each on 16 vCPUs (AMD EPYC, Intel Xeon).", "rev-vdW-DF2 force constants of an adsorbate by finite differences in the DFT code (86 atoms): 941 s on 16 vCPUs (Intel Xeon)."]}